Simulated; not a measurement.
{"formula": "LaBi4Fe5O15", "space_group": "P1", "property": "band gap", "method": {"name": "HSE06, without phonons or spin–orbit coupling, but for the values that name the coupling", "program": "dft", "known_error": "In our tests on 44 magnetic insulators of 3d metals, HSE06 missed the measured gap, mostly an edge of absorption, by 0.7 eV on average, and was usually too wide."}, "notes": ["Whether the gap is direct is left open, since the calculated cell is nearly 5 copies of a smaller one, whose bands it folds together.", "Excitations within a partly filled d shell can absorb light far below this gap.", "That is with the moments along c, and is only an estimate, since a magnet's band edges may be other states in the two methods.", "The remaining notes are on the crystal's structure and ground state.", "r²SCAN+U can choose the wrong magnetic order, or give one to a crystal that really has none."], "values": {"band_gap_eV": 3.31, "gap_type": null, "least_direct_gap_eV": null, "band_gap_with_spin_orbit_eV": 3.21, "sizes_of_the_largest_moments_within_atomic_spheres_μB": {"Fe": 3.98}}, "structure": {"cell": {"a": 5.581, "b": 5.618, "c": 23.054, "alpha": 83.11, "beta": 89.95, "gamma": 60.25}, "sites": [["La", "1a", -0.005, 0.0124, 0], ["La", "1a", 0.3921, 0.2178, 0.1974], ["Bi", "1a", 0.1249, 0.759, 0.3022], ["Bi", "1a", 0.2207, 0.555, 0.6015], ["Bi", "1a", 0.3164, 0.3595, 0.9023], ["Bi", "1a", 0.5235, 0.9552, 0.5014], ["Bi", "1a", 0.6234, 0.7539, 0.8025], ["Bi", "1a", 0.7186, 0.5631, 0.103], ["Bi", "1a", 0.822, 0.3551, 0.401], ["Bi", "1a", 0.9228, 0.1555, 0.7014], ["Fe", "1a", 0.0378, 0.9291, 0.1471], ["Fe", "1a", 0.1339, 0.7336, 0.4463], ["Fe", "1a", 0.2323, 0.5342, 0.7465], ["Fe", "1a", 0.3264, 0.348, 0.0456], ["Fe", "1a", 0.4329, 0.1308, 0.3456], ["Fe", "1a", 0.5328, 0.9335, 0.6465], ["Fe", "1a", 0.635, 0.7318, 0.9475], ["Fe", "1a", 0.7267, 0.5525, 0.2464], ["Fe", "1a", 0.8323, 0.3336, 0.5462], ["Fe", "1a", 0.9318, 0.133, 0.846], ["O", "1a", 0.0149, 0.5396, 0.9809], ["O", "1a", 0.0325, 0.3952, 0.3081], ["O", "1a", 0.0698, 0.4011, 0.8091], ["O", "1a", 0.1006, 0.6617, 0.0929], ["O", "1a", 0.1235, 0.1652, 0.0819], ["O", "1a", 0.1273, 0.8818, 0.7893], ["O", "1a", 0.2099, 0.1753, 0.5816], ["O", "1a", 0.2252, 0.005, 0.9096], ["O", "1a", 0.2711, -0.0004, 0.4087], ["O", "1a", 0.2895, 0.2821, 0.6895], ["O", "1a", 0.3118, 0.7756, 0.6814], ["O", "1a", 0.3273, 0.482, 0.3891], ["O", "1a", 0.4195, 0.7478, 0.1797], ["O", "1a", 0.4289, 0.5998, 0.5088], ["O", "1a", 0.4918, 0.8772, 0.2897], ["O", "1a", 0.4863, 0.5787, 0.0076], ["O", "1a", 0.5116, 0.3759, 0.2802], ["O", "1a", 0.5327, 0.0741, 0.99], ["O", "1a", 0.6102, 0.3757, 0.7818], ["O", "1a", 0.6351, 0.1952, 0.1079], ["O", "1a", 0.6704, 0.1995, 0.6088], ["O", "1a", 0.6933, 0.4761, 0.8905], ["O", "1a", 0.7216, 0.9702, 0.8832], ["O", "1a", 0.7266, 0.6815, 0.5895], ["O", "1a", 0.81, 0.9768, 0.3813], ["O", "1a", 0.8263, 0.8005, 0.7094], ["O", "1a", 0.8907, 0.082, 0.4892], ["O", "1a", 0.8968, 0.7751, 0.2086], ["O", "1a", 0.9136, 0.5759, 0.4815], ["O", "1a", 0.929, 0.2787, 0.1891]], "relaxed_in": "r²SCAN+U (U = 2.5 eV on Fe)", "starting_structure": "a calculated one from the Materials Project"}, "ground_state": {"method": "r²SCAN+U", "program": "dft", "energy_above_hull_meV_per_atom": 9, "band_gap_eV": 2.5, "band_gap_with_spin_orbit_eV": 2.4, "magnetic_order": "ferrimagnetic"}, "notes_on_the_results": {"notes": ["The gap with spin–orbit coupling is HSE06's, less the 0.10 eV that the coupling takes from the gap in r²SCAN+U on this structure.", "The remaining notes are on the crystal's structure and ground state.", "Its opposed Fe moments are equal, as in an antiferromagnet, and it counts as ferrimagnetic only because no symmetry relates their sites."]}, "run_times": {"this_property": ["HSE06 single point with band energies (50 atoms, 16 k-points, bands at 6 k-points, spin-polarised): 4.2 min on 32 vCPUs (AMD EPYC)."]}}